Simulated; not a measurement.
{"formula": "BaCu2Se2", "space_group": "P-3m1", "property": "electric field gradients and quadrupole couplings", "method": {"name": "r²SCAN", "program": "dft", "known_error": "In our tests on 74 crystals, 83 quadrupole couplings of various elements lay typically 10% from the measured ones, and within 25% four times in five, though small ones can be far off."}, "notes": ["The gradients are for atoms at rest. Vzz is the tensor's principal value of largest size. A coupling is the size of eQVzz/h, for the isotope's tabulated quadrupole moment Q (Stone, IAEA, INDC(NDS)-0833, 2021).", "The remaining notes are on the crystal's structure and ground state.", "r²SCAN puts Cu's and Ag's filled d levels too high, so such a compound's gap is typically 0.6 to 1.1 eV too narrow, and can close."], "structure": {"cell": {"a": 4.228, "c": 7.335}, "sites": [["Ba", "1a", 0, 0, 0], ["Cu", "2d", "1/3", "2/3", 0.3715], ["Se", "2d", "1/3", "2/3", 0.7135]], "relaxed_in": "r²SCAN", "starting_structure": "a calculated one from the Alexandria database"}, "values": {"sites": {"Ba": {"Vzz_1e21_V_per_m2": -6.92, "asymmetry": 0.0, "isotope": "137Ba", "quadrupole_coupling_size_MHz": 39.5, "highest_NQR_line_MHz": 19.7}, "Cu": {"Vzz_1e21_V_per_m2": 1.49, "asymmetry": 0.0, "Vzz_axis": "along c (towards a neighbouring Se)", "isotope": "63Cu", "quadrupole_coupling_size_MHz": 7.92, "highest_NQR_line_MHz": 3.96}, "Se": {"Vzz_1e21_V_per_m2": -3.45, "asymmetry": 0.0}}}, "ground_state": {"method": "r²SCAN", "program": "dft", "energy_above_hull_meV_per_atom": 88, "magnetic_order": "none"}, "notes_on_the_results": {"notes": ["By Löwdin's projections, Cu's d orbitals hold 9.84 electrons, and dxy + dx²−y² − (dxz + dyz)/2 − dz² is +0.02, with z along the axis of Vzz. These counts move charge from anions to cations, so they compare only between sites with like neighbours, and to about 0.03 electron. A positive imbalance makes Vzz more positive, but uneven p orbitals, which aren't counted, often outweigh it.", "The remaining notes are on the crystal's structure and ground state.", "Another structure of this formula, a measured one (COD 1521194) in space group Pnma, lies 87 meV per atom below the crystal."]}, "run_times": {"this_property": ["r²SCAN single point with electric field gradients (5 atoms, 375 k-points): 11 s on 4 vCPUs (Intel Xeon).", "r²SCAN single point (5 atoms, 375 k-points): 14 s on 4 vCPUs (Intel Xeon).", "Together these used 1.7 vCPU-minutes."]}}